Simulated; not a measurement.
{"formula": "Y3Co", "space_group": "Pnma", "property": "electric field gradients and quadrupole couplings", "method": {"name": "r²SCAN", "program": "dft", "known_error": "In our tests on 74 crystals, none a known magnet or with a U, 83 quadrupole couplings lay typically 10% from the measured ones, but small ones can be far off, and in four salts with nearly degenerate d orbitals Fe's Mössbauer splittings were mostly 1.6 to 3 times too large."}, "notes": ["The gradients are for atoms at rest. Vzz is the tensor's principal value of largest size. A coupling is the size of eQVzz/h, for the isotope's tabulated quadrupole moment Q (Stone, IAEA, INDC(NDS)-0833, 2021). A site's number counts its element's sites in the structure's order.", "The gradients are those of the magnetic state, whose order, uneven filling of the orbitals or slight distortion can give a site a gradient or an asymmetry that the structure's symmetry forbids. Where it makes a site's atoms differ, the largest is given. An NQR line leaves out the hyperfine field of that order, which would split it.", "The remaining notes are on the crystal's structure and ground state.", "r²SCAN puts the magnetic metals Cr, Fe and Co too low in energy beside many of their compounds, so one that has been made can seem unstable, most of all where that element is among its competing phases.", "r²SCAN can give a metal moments that are too large, or that the real one lacks, and can choose the wrong order."], "caution": "Some of these results are doubtful; see the notes after them.", "values": {"sites": {"Y1": {"Vzz_1e21_V_per_m2": -3.26, "asymmetry": 0.77}, "Y2": {"Vzz_1e21_V_per_m2": -4.82, "asymmetry": 0.51}, "Co": {"Vzz_1e21_V_per_m2": -4.43, "asymmetry": 0.66, "Vzz_axis": "along b", "isotope": "59Co", "quadrupole_coupling_size_MHz": 44.9, "highest_NQR_line_MHz": 9.18}}}, "structure": {"cell": {"a": 6.993, "b": 9.518, "c": 6.349}, "sites": [["Y", "4c", 0.0449, 0.25, 0.1394], ["Y", "8d", 0.1746, 0.0687, 0.6781], ["Co", "4c", 0.388, 0.25, 0.9569]], "relaxed_in": "r²SCAN", "starting_structure": "a calculated one from the Materials Project"}, "ground_state": {"method": "r²SCAN", "program": "dft", "energy_above_hull_meV_per_atom": 28, "magnetic_order": "antiferromagnetic"}, "notes_on_the_results": {"notes": ["By Löwdin's projections, Co's d orbitals hold 7.96 electrons, and dxy + dx²−y² − (dxz + dyz)/2 − dz² is 0.00, with z along the axis of Vzz. These counts move charge from anions to cations, so they compare only between sites with like neighbours, and to about 0.03 electron. A positive imbalance makes Vzz more positive, but uneven p orbitals, which aren't counted, often outweigh it.", "At Y1 and Y2, a coarser mesh of k-points may change the gradient by up to a quarter, or by 0.04 × 10²¹ V/m² where it is small.", "The remaining notes are on the crystal's structure and ground state.", "Another structure of this formula, one from the Materials Project in space group P2_12_12_1, lies 8 meV per atom below the crystal."]}, "run_times": {"this_property": ["r²SCAN single point with electric field gradients, 6 runs (16 atoms, spin-polarised): from 2.1 min (240 k-points) to 9.2 min (448 k-points) on 16 vCPUs (AMD EPYC), summing to 29 min.", "r²SCAN single point, 2 runs (16 atoms, 240 k-points, spin-polarised): 2.7 to 3.5 min each on 16 vCPUs (AMD EPYC).", "Together these used 9.5 vCPU-hours."]}}